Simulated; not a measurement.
{"formula": "Pt12In3Al", "space_group": "P4/mmm", "property": "plasma frequency and Fermi velocity", "method": {"name": "r²SCAN", "program": "The DFT code and BoltzTraP2 26.3.1", "known_error": "In our tests on 28 metals, its plasma frequencies missed the measured ones by 13% in the median and were mostly too high, most of all in the magnets Fe and FeSn, at 1.7 and 2.6 times the measured."}, "notes": ["BoltzTraP2 interpolated the bands from 1309 irreducible k-points. The sums over the Fermi surface are at 300 K, without spin–orbit coupling. The plasma frequency is Drude's, unscreened. All electrons are taken to have one mean free path λ, which isn't calculated. Correlations that make electrons heavier are left out."], "structure": {"cell": {"a": 3.983, "c": 15.946}, "sites": [["Pt", "1a", 0, 0, 0], ["Pt", "1b", 0, 0, 0.5], ["Pt", "2g", 0, 0, 0.255], ["Pt", "4i", 0, 0.5, 0.1271], ["Pt", "4i", 0, 0.5, 0.3831], ["In", "1c", 0.5, 0.5, 0], ["In", "2h", 0.5, 0.5, 0.2537], ["Al", "1d", 0.5, 0.5, 0.5]], "relaxed_in": "r²SCAN", "starting_structure": "a calculated one from the Alexandria database"}, "values": {"plasma_frequency_eV": 4.24, "rms_fermi_velocity_1e5_m_per_s": 3.78, "resistivity_times_mean_free_path_1e-16_ohm_m2": 11.5, "lowest_plasma_frequency_eV": 3.69, "highest_plasma_frequency_eV": 4.48, "resistivity_times_mean_free_path_along_best_axis_1e-16_ohm_m2": 10.3, "resistivity_times_mean_free_path_along_worst_axis_1e-16_ohm_m2": 14.9}, "ground_state": {"method": "r²SCAN", "program": "dft", "energy_above_hull_meV_per_atom": 6, "magnetic_order": "none"}, "notes_on_the_results": {"notes": ["The plasma frequency is 4.48 eV in the ab plane and 3.69 along c, with a root mean square of 4.24. On their own k-mesh, these sums have 0.76 states per eV and atom at the Fermi level.", "The resistivity times λ is 10.3 × 10⁻¹⁶ Ω m² in the ab plane and 14.9 along c, with a harmonic mean of 11.5."]}, "run_times": {"this_property": ["r²SCAN single point with band energies, 10 runs (16 atoms, 196 k-points): from 8 s (bands at 40 k-points) to 56 s (bands at 654 k-points) on 16 vCPUs, summing to 6.1 min.", "BoltzTraP2, band interpolation and Boltzmann transport, 5 runs (16 atoms): from 4 s (11 bands, 98 irreducible k-points) to 16 s (16 bands, 1,309 irreducible k-points) on 4 vCPUs (AMD EPYC), summing to 38 s.", "Together these used 1.7 vCPU-hours."]}}